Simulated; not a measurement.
{"material": "amorphous Co₇₁B₂₃Ta₆", "nominal_atomic_percent": {"B": 23.0, "Co": 71.0, "Ta": 6.0}, "how_its_cells_were_made": "The learned potential PET-OMat-S 1.0 cooled 4 melts of about 100 atoms (starting temperature 2400 to 2600 K) at 67 to 72 K/ps, with its pressure corrected to DFT's, to 45% of their starting temperature, and then to 300 K in a few ps. VASP, in r²SCAN at one k-point, with collinear spin from a ferromagnetic start, then relaxed each glass's atoms and volume at 0 K. So fast a quench leaves more disorder than a real glass has, and the composition may really crystallise or unmix.", "cell": "Number 4 of 4. One cell's values scatter about the glass's.", "atoms_in_the_cell": {"B": 23, "Co": 71, "Ta": 6}, "structure": {"method": "A learned potential's quench, relaxed in r²SCAN by VASP.", "cubic_cell_side_angstrom": 9.986, "positions_angstrom": {"B": [[8.69, 3.02, 0.93], [2.58, 1.85, 2.85], [0.56, 7.16, 4.2], [4.94, 1.27, 5.99], [7.15, 6.61, 5.21], [5.31, 4.43, 1.44], [6.72, 7.34, 1.52], [0.58, 4.78, 8.58], [0.64, 7.26, 0.7], [9.13, 8.05, 3.69], [3.64, 4.93, 0.23], [6.0, 5.49, 8.41], [2.63, 3.4, 5.54], [2.2, 4.67, 1.31], [6.37, 0.33, 6.22], [9.08, 1.12, 8.44], [7.75, 2.02, 7.56], [7.19, 3.29, 3.66], [7.93, 1.23, 1.51], [5.48, 8.14, 0.38], [1.24, 0.71, 6.29], [8.74, 7.95, 7.95], [2.43, 6.9, 7.81]], "Co": [[9.3, 1.55, 6.34], [7.32, 7.64, 9.59], [3.51, 7.98, 9.17], [7.97, 9.86, 5.01], [8.9, 7.71, 5.8], [8.76, 4.28, 2.72], [0.95, 0.65, 2.53], [1.03, 3.09, 6.98], [0.77, 8.28, 2.45], [9.96, 4.75, 0.69], [2.69, 3.83, 3.48], [3.85, 5.58, 2.51], [3.54, 0.54, 8.86], [6.78, 2.21, 5.5], [5.38, 3.83, 9.44], [0.96, 3.13, 2.16], [0.42, 9.47, 4.65], [1.5, 3.33, 9.69], [8.72, 6.06, 4.1], [9.91, 9.39, 7.13], [6.77, 3.04, 1.67], [1.9, 5.9, 9.63], [8.69, 9.66, 2.6], [1.35, 7.24, 6.09], [9.9, 1.52, 0.55], [5.76, 1.71, 7.82], [5.55, 5.94, 6.46], [5.23, 6.2, 0.39], [4.0, 5.68, 8.35], [2.93, 9.57, 2.88], [3.77, 7.48, 6.3], [2.81, 9.64, 5.23], [3.02, 1.61, 6.7], [2.78, 7.42, 1.39], [8.75, 3.72, 5.5], [2.68, 7.41, 3.95], [7.5, 1.72, 9.61], [5.15, 6.81, 4.38], [4.09, 9.55, 0.92], [2.44, 1.4, 0.79], [7.63, 6.35, 7.47], [6.51, 5.6, 2.62], [6.72, 4.68, 5.02], [5.17, 1.66, 0.24], [0.9, 7.9, 8.63], [4.64, 9.53, 7.04], [6.49, 8.23, 6.1], [2.18, 5.02, 7.1], [3.64, 3.27, 1.35], [9.22, 3.22, 8.63], [4.88, 7.78, 2.35], [1.44, 1.93, 4.7], [2.29, 9.21, 7.42], [1.11, 5.87, 2.47], [9.36, 6.42, 9.23], [6.55, 9.57, 1.47], [4.63, 1.31, 2.39], [5.83, 9.71, 9.16], [1.66, 9.29, 0.37], [6.79, 1.24, 3.29], [5.18, 3.61, 3.47], [7.11, 3.94, 7.51], [7.66, 9.81, 7.68], [5.54, 7.57, 8.16], [3.4, 2.87, 8.71], [7.15, 7.93, 3.53], [3.52, 5.31, 5.1], [9.64, 5.38, 6.95], [1.16, 1.16, 8.47], [3.88, 1.94, 4.48], [8.75, 6.97, 1.74]], "Ta": [[5.22, 9.51, 4.28], [9.04, 9.25, 0.05], [4.71, 3.64, 6.62], [9.14, 1.96, 3.67], [0.87, 4.84, 4.78], [7.5, 5.0, 0.25]]}}, "density": {"method": "The volume that VASP's r²SCAN gave after the learned potential's quench.", "known_error": "Against 31 measured amorphous metals it was 3% high on average, and its root-mean-square error in a change was 9%.", "g_per_cm3": 9.2}}